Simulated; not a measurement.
{"material": "amorphous Ta₀.₈B₀.₂O₂.₃ on Si₃Ge", "family": "amorphous insulators on silicon, germanium and other cubic channels", "design": {"channel": "Si3Ge", "host": "Ta", "guest": "B", "share": 0.2, "nitrogen": 0}, "what": "one periodic stack of amorphous Ta₀.₈B₀.₂O₂.₃ and Si₃Ge(001), with two interfaces", "formula": "Ta27B7Ge24O94Si64", "method": "A stack is periodic, with two abrupt interfaces on Si₃Ge(001), and has no native oxide, interlayer, hydrogen or fixed charge. The insulator has just enough extra anions to take the electrons of the faces' cut bonds. The channel is an unstrained, ordered cell of eight atoms, and not a random alloy. The insulator was melted and quenched between the faces by the learned potential PET-MAD, with every mass set to 25 u, under restraints that keep the channel whole, its back bonds free of anions, the anions apart and the film unpolarised. Then r²SCAN relaxed it for up to about eight steps at one k-point, with the channel's inner planes held, and lined up the two sides by the potentials at their atoms. The insulator's edges are medians over 6 cells of the glass alone, which PET-MAD quenched and r²SCAN relaxed. They are from PBE0 with 1/ε∞ of exact exchange, in one snapshot of PET-MAD's zero-point and 300 K vibrations. The channel's edges are HSE06's at r²SCAN's lattice, with the valence edge raised as spin–orbit coupling raises r²SCAN's. The code is our DFT code, but for the channel's lattice and spin–orbit shift and the glass's ε∞, which are VASP's.", "check_against_measurements": {"summary": "This method failed its check, against internal photoemission from one group on 12 channels and photoemission from seven groups on silicon. Between channels, a change in the insulator's conduction edge over the channel's valence edge was 0.68 eV off (root mean square), where 0.5 was allowed and predicting no change gives 0.70. A change of insulator was 0.69 eV off for electrons, against 0.64, and 0.87 for holes, against 0.92. Without silica, both were about twice as far off as predicting no change. Against internal photoemission, the conduction edges of insulators other than silica lay 0.5 eV too low on silicon, on average, and 0.5 eV too high on germanium. Barriers for holes were 0.7 eV too high on average, and Al₂O₃'s and HfO₂'s on silicon 0.9 to 2.3 eV too high. Nine of the alloy channels weren't compared, SiGe among them. The channel's gap, which the barrier for electrons subtracts, is unchecked, as are the density, the permittivity and the bonds.", "properties": {}}, "caveats": ["The potential feels no long-range field, and it sets where the ions near the interface end up, and so the interface's dipole. Melting eight pairs again in r²SCAN moved their mean barriers by up to 0.7 eV, and the standard errors leave that out.", "A stack has a gap if r²SCAN gives it over 0.3 eV at its one k-point. The others are averaged in, and the mean is unsound if they are the majority.", "By our own rule, a cell is partly crystallised if its cations' strongest Bragg peak is over half a perfect crystal's. Glassy ones have 0.15 to 0.4 of it, and some lie between.", "The hybrid's gaps of these glasses can miss those of real films by about 2 eV either way. Silica's is 9.9 eV against a measured 8.9 (Afanas'ev and Stesmans, 2000)."], "against_photoemission": "This very pair wasn't compared. In the check's Ta₂O₅ on Si, the barrier for holes is 0.53 eV above one group's measured value. This design may miss by another amount.", "this_stack": {"electron_barrier_ev": 0.694, "hole_barrier_ev": 4.235, "r2scan_gap_at_one_k_point_ev": 0.83}, "mean_of_all_stacks": {"electron_barrier_ev": 0.693, "hole_barrier_ev": 4.24, "percent_with_a_gap": 80.0}, "partly_crystallised": false, "strongest_bragg_peak_of_the_cations": 0.236, "mean_atom_of_the_channel_faces": {"bonds_to_insulator_anions": 2.062, "bonds_to_insulator_cations": 0.0, "bonds_along_the_face": 0.0, "share_with_under_four_bonds": 0.0}, "largest_force_left_ev_angstrom": 0.212, "quench_ps": 13.8, "structure_from_learned_potential": {"lattice_angstrom": [[10.99, 0.0, 0.0], [0.0, 10.99, 0.0], [0.0, 0.0, 32.199]], "sites_fractional": [["Si", 0.9749, 0.9799, 0.4242], ["Si", 0.2701, 0.275, 0.4303], ["Si", 0.0296, 0.535, 0.4294], ["Si", 0.242, 0.7327, 0.43], ["Si", 0.5287, 0.0297, 0.4268], ["Si", 0.7405, 0.2245, 0.427], ["Si", 0.4739, 0.4822, 0.4319], ["Si", 0.77, 0.7787, 0.427], ["Ge", 0.1248, 0.379, 0.3873], ["Si", 0.3803, 0.135, 0.387], ["Ge", 0.1279, 0.8717, 0.3868], ["Si", 0.3783, 0.6247, 0.386], ["Ge", 0.6243, 0.3753, 0.3897], ["Si", 0.8761, 0.1242, 0.382], ["Ge", 0.6244, 0.8785, 0.3844], ["Si", 0.8807, 0.6331, 0.387], ["Si", 0.0022, 0.2528, 0.3424], ["Ge", 0.2537, 0.004, 0.3438], ["Si", 0.0017, 0.7512, 0.3416], ["Ge", 0.2519, 0.502, 0.3418], ["Si", 0.5025, 0.2539, 0.3423], ["Ge", 0.7504, 0.0007, 0.3396], ["Si", 0.4997, 0.7495, 0.3426], ["Ge", 0.7524, 0.5025, 0.3446], ["Si", 0.1236, 0.1264, 0.2987], ["Si", 0.3764, 0.3736, 0.2987], ["Si", 0.1236, 0.6264, 0.2987], ["Si", 0.3764, 0.8736, 0.2987], ["Si", 0.6236, 0.1264, 0.2987], ["Si", 0.8764, 0.3736, 0.2987], ["Si", 0.6236, 0.6264, 0.2987], ["Si", 0.8764, 0.8736, 0.2987], ["Si", 0.9986, 0.0014, 0.2569], ["Si", 0.2514, 0.2486, 0.2569], ["Si", 0.9986, 0.5014, 0.2569], ["Si", 0.2514, 0.7486, 0.2569], ["Si", 0.4986, 0.0014, 0.2569], ["Si", 0.7514, 0.2486, 0.2569], ["Si", 0.4986, 0.5014, 0.2569], ["Si", 0.7514, 0.7486, 0.2569], ["Ge", 0.1236, 0.3736, 0.2143], ["Si", 0.3764, 0.1264, 0.2143], ["Ge", 0.1236, 0.8736, 0.2143], ["Si", 0.3764, 0.6264, 0.2143], ["Ge", 0.6236, 0.3736, 0.2143], ["Si", 0.8764, 0.1264, 0.2143], ["Ge", 0.6236, 0.8736, 0.2143], ["Si", 0.8764, 0.6264, 0.2143], ["Si", 0.9986, 0.2486, 0.1707], ["Ge", 0.2514, 0.0014, 0.1707], ["Si", 0.9986, 0.7486, 0.1707], ["Ge", 0.2514, 0.5014, 0.1707], ["Si", 0.4986, 0.2486, 0.1707], ["Ge", 0.7514, 0.0014, 0.1707], ["Si", 0.4986, 0.7486, 0.1707], ["Ge", 0.7514, 0.5014, 0.1707], ["Si", 0.1236, 0.1264, 0.128], ["Si", 0.3764, 0.3736, 0.128], ["Si", 0.1236, 0.6264, 0.128], ["Si", 0.3764, 0.8736, 0.128], ["Si", 0.6236, 0.1264, 0.128], ["Si", 0.8764, 0.3736, 0.128], ["Si", 0.6236, 0.6264, 0.128], ["Si", 0.8764, 0.8736, 0.128], ["Si", 0.0018, 0.9962, 0.0848], ["Si", 0.2513, 0.2466, 0.0854], ["Si", 0.0011, 0.4986, 0.0855], ["Si", 0.2454, 0.7571, 0.0882], ["Si", 0.5005, 0.9986, 0.0862], ["Si", 0.7459, 0.2507, 0.0865], ["Si", 0.4982, 0.5026, 0.086], ["Si", 0.7524, 0.749, 0.0846], ["Ge", 0.1178, 0.3613, 0.0418], ["Si", 0.3749, 0.1195, 0.0436], ["Ge", 0.108, 0.852, 0.0409], ["Si", 0.38, 0.6435, 0.0484], ["Ge", 0.6107, 0.3668, 0.0424], ["Si", 0.8721, 0.1246, 0.0459], ["Ge", 0.6149, 0.8643, 0.0416], ["Si", 0.885, 0.6304, 0.0424], ["Si", 0.9676, 0.2523, 0.9982], ["Ge", 0.2636, 0.968, 0.0036], ["Si", 0.0102, 0.6973, 0.9841], ["Ge", 0.243, 0.5222, 0.0113], ["Si", 0.505, 0.2233, 0.9972], ["Ge", 0.7215, 0.0217, 0.0033], ["Si", 0.4748, 0.7633, 0.995], ["Ge", 0.7696, 0.4759, 0.006], ["O", 0.5999, 0.163, 0.762], ["O", 0.0192, 0.3086, 0.5251], ["O", 0.6166, 0.1349, 0.985], ["O", 0.5031, 0.7328, 0.5264], ["O", 0.1755, 0.3958, 0.9368], ["O", 0.1289, 0.9261, 0.7936], ["Ta", 0.0543, 0.5086, 0.9203], ["O", 0.5779, 0.001, 0.89], ["O", 0.9361, 0.5992, 0.9535], ["Ta", 0.2899, 0.9706, 0.7765], ["Ta", 0.0867, 0.0661, 0.918], ["O", 0.1452, 0.9216, 0.8878], ["B", 0.0379, 0.8423, 0.7924], ["O", 0.7001, 0.0116, 0.5814], ["O", 0.9321, 0.9926, 0.8958], ["O", 0.9745, 0.4839, 0.4723], ["Ta", 0.6399, 0.6269, 0.5112], ["O", 0.3558, 0.4797, 0.9749], ["O", 0.858, 0.8619, 0.6457], ["O", 0.5396, 0.6971, 0.9564], ["Ta", 0.6072, 0.3406, 0.7662], ["O", 0.7493, 0.9036, 0.8521], ["O", 0.1395, 0.6142, 0.9793], ["B", 0.7558, 0.789, 0.8695], ["O", 0.8215, 0.274, 0.4664], ["O", 0.9961, 0.9025, 0.5741], ["O", 0.5955, 0.2926, 0.6136], ["O", 0.7039, 0.3306, 0.8131], ["O", 0.4725, 0.4949, 0.9036], ["Ta", 0.2652, 0.2998, 0.7403], ["O", 0.1827, 0.2146, 0.6949], ["O", 0.907, 0.6716, 0.6094], ["O", 0.1377, 0.6314, 0.4421], ["O", 0.1105, 0.4725, 0.862], ["O", 0.9753, 0.7227, 0.6798], ["Ta", 0.8695, 0.8667, 0.7085], ["O", 0.868, 0.527, 0.739], ["O", 0.7425, 0.4983, 0.4921], ["O", 0.3784, 0.8684, 0.9819], ["O", 0.766, 0.0073, 0.7177], ["O", 0.1593, 0.0848, 0.5497], ["Ta", 0.0228, 0.8048, 0.8925], ["O", 0.7405, 0.764, 0.7234], ["Ta", 0.6282, 0.6845, 0.7646], ["Ta", 0.8667, 0.3909, 0.5077], ["O", 0.0303, 0.0472, 0.4648], ["O", 0.8597, 0.5031, 0.5665], ["O", 0.7727, 0.689, 0.7981], ["B", 0.574, 0.0237, 0.5785], ["O", 0.7018, 0.7331, 0.4688], ["O", 0.9029, 0.4956, 0.8247], ["O", 0.0088, 0.4786, 0.6726], ["Ta", 0.7066, 0.4058, 0.5897], ["O", 0.8739, 0.3613, 0.9879], ["Ta", 0.8221, 0.3569, 0.8598], ["Ta", 0.9252, 0.6162, 0.7887], ["O", 0.4072, 0.7856, 0.8843], ["Ta", 0.75, 0.0329, 0.8963], ["O", 0.0007, 0.1749, 0.9567], ["Ta", 0.0464, 0.1304, 0.6716], ["O", 0.6967, 0.5162, 0.9587], ["O", 0.7694, 0.6923, 0.55], ["Ta", 0.5099, 0.8687, 0.856], ["O", 0.2345, 0.6636, 0.6717], ["B", 0.2506, 0.755, 0.6437], ["O", 0.1577, 0.0404, 0.6336], ["O", 0.0098, 0.8188, 0.9533], ["O", 0.7676, 0.2997, 0.5502], ["Ta", 0.43, 0.8402, 0.6997], ["Ta", 0.1134, 0.5796, 0.7017], ["Ta", 0.857, 0.4099, 0.6939], ["O", 0.1772, 0.342, 0.7877], ["Ta", 0.3541, 0.3842, 0.9251], ["O", 0.3708, 0.3785, 0.4439], ["O", 0.0826, 0.6174, 0.7569], ["O", 0.3538, 0.8246, 0.6467], ["O", 0.7658, 0.1997, 0.8851], ["O", 0.5209, 0.5485, 0.4734], ["O", 0.2815, 0.8504, 0.7332], ["O", 0.1106, 0.6635, 0.8983], ["O", 0.7094, 0.4864, 0.8779], ["O", 0.0158, 0.7596, 0.8238], ["O", 0.924, 0.4074, 0.9056], ["O", 0.2687, 0.1329, 0.7653], ["B", 0.5606, 0.186, 0.631], ["O", 0.644, 0.7342, 0.8782], ["O", 0.4558, 0.9829, 0.7397], ["O", 0.3061, 0.3314, 0.871], ["O", 0.2229, 0.4515, 0.7144], ["O", 0.9698, 0.2788, 0.8384], ["O", 0.44, 0.2591, 0.9524], ["O", 0.5157, 0.0932, 0.6077], ["O", 0.3059, 0.7881, 0.4713], ["O", 0.9297, 0.1229, 0.6236], ["O", 0.2824, 0.8834, 0.5501], ["O", 0.2091, 0.0424, 0.9579], ["O", 0.0039, 0.0011, 0.7027], ["O", 0.5117, 0.969, 0.5483], ["Ta", 0.8703, 0.0219, 0.5821], ["O", 0.8722, 0.8816, 0.4399], ["Ta", 0.6142, 0.5837, 0.9147], ["O", 0.469, 0.9683, 0.4677], ["O", 0.1652, 0.7832, 0.6155], ["O", 0.7615, 0.9819, 0.9511], ["O", 0.1437, 0.1713, 0.8793], ["O", 0.3891, 0.9588, 0.8226], ["Ta", 0.1407, 0.3189, 0.8446], ["B", 0.8463, 0.629, 0.5746], ["B", 0.9156, 0.7487, 0.642], ["O", 0.6376, 0.1238, 0.4417], ["O", 0.5444, 0.7801, 0.8014], ["O", 0.4298, 0.3306, 0.7498], ["O", 0.858, 0.742, 0.8849], ["O", 0.7734, 0.4463, 0.6449], ["O", 0.6087, 0.5152, 0.5631], ["O", 0.9125, 0.0967, 0.5347], ["Ta", 0.1586, 0.9379, 0.587], ["O", 0.9586, 0.827, 0.759], ["O", 0.7095, 0.3494, 0.7212], ["O", 0.2054, 0.2194, 0.4721], ["O", 0.5906, 0.5197, 0.7708], ["Ta", 0.6023, 0.0591, 0.7152], ["Ta", 0.4132, 0.8675, 0.5124], ["Ta", 0.0763, 0.1584, 0.5074], ["O", 0.933, 0.256, 0.6926], ["O", 0.5703, 0.1743, 0.6736], ["O", 0.5667, 0.9213, 0.6778], ["O", 0.5036, 0.7022, 0.7194]]}, "structure_after_r2scan": {"lattice_angstrom": [[10.99, 0.0, 0.0], [0.0, 10.99, 0.0], [0.0, 0.0, 32.199]], "sites_fractional": [["Si", 0.9733, 0.9808, 0.4221], ["Si", 0.2702, 0.2772, 0.4283], ["Si", 0.0291, 0.5362, 0.4274], ["Si", 0.2397, 0.7317, 0.428], ["Si", 0.5268, 0.0316, 0.4255], ["Si", 0.7383, 0.223, 0.425], ["Si", 0.4721, 0.4823, 0.4293], ["Si", 0.7721, 0.7807, 0.4242], ["Ge", 0.1225, 0.3788, 0.3866], ["Si", 0.3791, 0.1359, 0.3863], ["Ge", 0.1279, 0.8737, 0.3862], ["Si", 0.3771, 0.6254, 0.3851], ["Ge", 0.6244, 0.3764, 0.3891], ["Si", 0.8751, 0.1248, 0.3809], ["Ge", 0.6214, 0.8788, 0.384], ["Si", 0.881, 0.6337, 0.3857], ["Si", 0.0015, 0.2523, 0.3414], ["Ge", 0.2543, 0.0046, 0.3429], ["Si", 0.0027, 0.7521, 0.3409], ["Ge", 0.2514, 0.5018, 0.341], ["Si", 0.5026, 0.254, 0.3418], ["Ge", 0.7494, 0.0002, 0.3389], ["Si", 0.4989, 0.7489, 0.3417], ["Ge", 0.7527, 0.5026, 0.3435], ["Si", 0.1236, 0.1264, 0.2987], ["Si", 0.3764, 0.3736, 0.2987], ["Si", 0.1236, 0.6264, 0.2987], ["Si", 0.3764, 0.8736, 0.2987], ["Si", 0.6236, 0.1264, 0.2987], ["Si", 0.8764, 0.3736, 0.2987], ["Si", 0.6236, 0.6264, 0.2987], ["Si", 0.8764, 0.8736, 0.2987], ["Si", 0.9986, 0.0014, 0.2569], ["Si", 0.2514, 0.2486, 0.2569], ["Si", 0.9986, 0.5014, 0.2569], ["Si", 0.2514, 0.7486, 0.2569], ["Si", 0.4986, 0.0014, 0.2569], ["Si", 0.7514, 0.2486, 0.2569], ["Si", 0.4986, 0.5014, 0.2569], ["Si", 0.7514, 0.7486, 0.2569], ["Ge", 0.1236, 0.3736, 0.2143], ["Si", 0.3764, 0.1264, 0.2143], ["Ge", 0.1236, 0.8736, 0.2143], ["Si", 0.3764, 0.6264, 0.2143], ["Ge", 0.6236, 0.3736, 0.2143], ["Si", 0.8764, 0.1264, 0.2143], ["Ge", 0.6236, 0.8736, 0.2143], ["Si", 0.8764, 0.6264, 0.2143], ["Si", 0.9986, 0.2486, 0.1707], ["Ge", 0.2514, 0.0014, 0.1707], ["Si", 0.9986, 0.7486, 0.1707], ["Ge", 0.2514, 0.5014, 0.1707], ["Si", 0.4986, 0.2486, 0.1707], ["Ge", 0.7514, 0.0014, 0.1707], ["Si", 0.4986, 0.7486, 0.1707], ["Ge", 0.7514, 0.5014, 0.1707], ["Si", 0.1236, 0.1264, 0.128], ["Si", 0.3764, 0.3736, 0.128], ["Si", 0.1236, 0.6264, 0.128], ["Si", 0.3764, 0.8736, 0.128], ["Si", 0.6236, 0.1264, 0.128], ["Si", 0.8764, 0.3736, 0.128], ["Si", 0.6236, 0.6264, 0.128], ["Si", 0.8764, 0.8736, 0.128], ["Si", 0.0032, 0.9935, 0.0847], ["Si", 0.2505, 0.2464, 0.0855], ["Si", 0.0017, 0.4974, 0.0849], ["Si", 0.2463, 0.756, 0.0877], ["Si", 0.5019, 0.9963, 0.0862], ["Si", 0.7458, 0.2498, 0.0869], ["Si", 0.4981, 0.5025, 0.0864], ["Si", 0.753, 0.748, 0.0844], ["Ge", 0.1192, 0.3599, 0.0401], ["Si", 0.373, 0.1163, 0.0446], ["Ge", 0.1092, 0.85, 0.0389], ["Si", 0.3802, 0.6413, 0.0478], ["Ge", 0.6093, 0.3664, 0.0429], ["Si", 0.8723, 0.1222, 0.0465], ["Ge", 0.6171, 0.8626, 0.0405], ["Si", 0.8813, 0.6261, 0.0414], ["Si", 0.9656, 0.2499, 0.9992], ["Ge", 0.2677, 0.9653, 0.0038], ["Si", 0.007, 0.6955, 0.9848], ["Ge", 0.2423, 0.5227, 0.0104], ["Si", 0.5038, 0.2202, 0.0004], ["Ge", 0.7214, 0.0239, 0.004], ["Si", 0.4759, 0.76, 0.995], ["Ge", 0.7685, 0.4702, 0.0059], ["O", 0.6087, 0.17, 0.7539], ["O", 0.0152, 0.3057, 0.5244], ["O", 0.6158, 0.1358, 0.9857], ["O", 0.5061, 0.7355, 0.5231], ["O", 0.1741, 0.3911, 0.9368], ["O", 0.1509, 0.9189, 0.7878], ["Ta", 0.0559, 0.5077, 0.9205], ["O", 0.5781, 0.0048, 0.8889], ["O", 0.9353, 0.5975, 0.952], ["Ta", 0.3115, 0.9655, 0.7699], ["Ta", 0.0837, 0.0617, 0.9195], ["O", 0.1432, 0.9193, 0.8871], ["B", 0.0515, 0.8455, 0.7879], ["O", 0.6972, 0.0114, 0.5799], ["O", 0.9294, 0.9883, 0.8951], ["O", 0.975, 0.4822, 0.4706], ["Ta", 0.6404, 0.6268, 0.507], ["O", 0.3519, 0.4903, 0.9711], ["O", 0.8648, 0.8642, 0.64], ["O", 0.5403, 0.6928, 0.9558], ["Ta", 0.6157, 0.3458, 0.7622], ["O", 0.7437, 0.9003, 0.8522], ["O", 0.1358, 0.6108, 0.9781], ["B", 0.7554, 0.785, 0.869], ["O", 0.8211, 0.2715, 0.4645], ["O", 0.999, 0.898, 0.5692], ["O", 0.5821, 0.3083, 0.611], ["O", 0.7075, 0.331, 0.8098], ["O", 0.4757, 0.4859, 0.9025], ["Ta", 0.272, 0.2996, 0.7381], ["O", 0.1859, 0.2167, 0.6928], ["O", 0.9074, 0.6685, 0.6059], ["O", 0.1361, 0.6315, 0.4416], ["O", 0.1157, 0.4674, 0.8615], ["O", 0.9674, 0.721, 0.6769], ["Ta", 0.8789, 0.8702, 0.7044], ["O", 0.9189, 0.5246, 0.7333], ["O", 0.7412, 0.4962, 0.4884], ["O", 0.3794, 0.8645, 0.981], ["O", 0.7748, 0.0135, 0.7089], ["O", 0.1639, 0.0821, 0.5456], ["Ta", 0.0229, 0.8023, 0.8918], ["O", 0.7454, 0.7758, 0.7207], ["Ta", 0.635, 0.6881, 0.7619], ["Ta", 0.8664, 0.3902, 0.5048], ["O", 0.0295, 0.0473, 0.4631], ["O", 0.86, 0.5026, 0.5622], ["O", 0.7872, 0.6868, 0.791], ["B", 0.5723, 0.027, 0.5759], ["O", 0.7037, 0.7334, 0.466], ["O", 0.9091, 0.4979, 0.8225], ["O", 0.0188, 0.4732, 0.6639], ["Ta", 0.7026, 0.4092, 0.586], ["O", 0.8726, 0.3574, 0.9863], ["Ta", 0.8254, 0.3566, 0.8579], ["Ta", 0.9431, 0.6194, 0.7878], ["O", 0.4104, 0.7916, 0.883], ["Ta", 0.7508, 0.0346, 0.8959], ["O", 0.9986, 0.1696, 0.9578], ["Ta", 0.0579, 0.129, 0.6657], ["O", 0.6931, 0.5055, 0.9578], ["O", 0.7741, 0.6945, 0.5459], ["Ta", 0.5172, 0.8703, 0.8551], ["O", 0.2158, 0.6559, 0.671], ["B", 0.2455, 0.7459, 0.6437], ["O", 0.1715, 0.0494, 0.6283], ["O", 0.0056, 0.8146, 0.9516], ["O", 0.7602, 0.3008, 0.5475], ["Ta", 0.447, 0.8342, 0.6915], ["Ta", 0.0986, 0.5758, 0.7028], ["Ta", 0.8726, 0.4062, 0.687], ["O", 0.1916, 0.3187, 0.7886], ["Ta", 0.3545, 0.3802, 0.9259], ["O", 0.3696, 0.3801, 0.4431], ["O", 0.1008, 0.6378, 0.7579], ["O", 0.3641, 0.7855, 0.6426], ["O", 0.7678, 0.201, 0.8828], ["O", 0.5198, 0.5495, 0.471], ["O", 0.2983, 0.8579, 0.7228], ["O", 0.1101, 0.66, 0.8961], ["O", 0.7123, 0.4845, 0.8762], ["O", 0.0211, 0.7679, 0.8206], ["O", 0.9261, 0.4061, 0.9035], ["O", 0.296, 0.1253, 0.7569], ["B", 0.5562, 0.1975, 0.6269], ["O", 0.6449, 0.7298, 0.8781], ["O", 0.4859, 0.9656, 0.7373], ["O", 0.3071, 0.322, 0.8721], ["O", 0.2083, 0.4492, 0.7178], ["O", 0.9714, 0.2793, 0.8356], ["O", 0.4349, 0.2587, 0.9563], ["O", 0.5149, 0.1061, 0.6024], ["O", 0.3047, 0.7878, 0.4693], ["O", 0.935, 0.116, 0.6195], ["O", 0.2802, 0.8704, 0.5494], ["O", 0.2095, 0.0375, 0.9575], ["O", 0.0158, 0.9993, 0.6967], ["O", 0.5066, 0.9682, 0.5475], ["Ta", 0.869, 0.0138, 0.5795], ["O", 0.8715, 0.8834, 0.4389], ["Ta", 0.6143, 0.5776, 0.9146], ["O", 0.4661, 0.9714, 0.4668], ["O", 0.1604, 0.7986, 0.6199], ["O", 0.7593, 0.9872, 0.9507], ["O", 0.1362, 0.1688, 0.8806], ["O", 0.404, 0.9564, 0.818], ["Ta", 0.1441, 0.3125, 0.8453], ["B", 0.848, 0.6283, 0.5701], ["B", 0.9158, 0.7482, 0.6374], ["O", 0.6361, 0.1239, 0.4412], ["O", 0.5543, 0.7757, 0.8008], ["O", 0.4363, 0.3387, 0.7452], ["O", 0.8605, 0.7359, 0.8808], ["O", 0.7798, 0.4393, 0.6403], ["O", 0.609, 0.5234, 0.56], ["O", 0.9114, 0.0931, 0.5333], ["Ta", 0.1592, 0.9381, 0.583], ["O", 0.9669, 0.8405, 0.7555], ["O", 0.7268, 0.3676, 0.7203], ["O", 0.2036, 0.2228, 0.4703], ["O", 0.5968, 0.5245, 0.7687], ["Ta", 0.6109, 0.0604, 0.7087], ["Ta", 0.4117, 0.8665, 0.5101], ["Ta", 0.0761, 0.1589, 0.5047], ["O", 0.9363, 0.2508, 0.6862], ["O", 0.57, 0.1803, 0.6691], ["O", 0.5672, 0.9317, 0.6672], ["O", 0.5197, 0.7004, 0.7143]]}, "definitions": "The barrier for holes is the channel's valence edge less the insulator's, and that for electrons is the insulator's conduction edge less the channel's. By our own rule, the glass's valence edge passes over one filled level for every 20 anions, which in oxides usually puts it 0.2 to 0.7 eV under the highest, and with nitrogen can put it further. Its conduction edge passes over up to as many empty levels that are spread over fewer than ten atoms.", "run_times": ["r²SCAN and HSE06 on the channel's crystal in our DFT code (8 atoms): 120 s on 16 vCPUs (Intel Xeon).", "melt, quench and vibrations of the glass with PET-MAD, 6 runs (99 atoms): 1,955 to 2,280 s each on 4 vCPUs (AMD EPYC).", "r²SCAN relaxation of the glass in our DFT code, 6 runs (99 atoms): 195 to 463 s each on 16 vCPUs (AMD EPYC).", "levels of the glass in our DFT code, once with HSE06 and twice with dielectric-dependent PBE0, 6 runs (99 atoms): 195 to 840 s each on 16 vCPUs (AMD EPYC, Intel Xeon).", "melt and quench of the insulator on the channel with PET-MAD, 10 runs (216 atoms): 594 to 1,890 s each on 16 vCPUs (AMD EPYC, Intel Xeon).", "r²SCAN relaxation of the stack in our DFT code, 10 runs (216 atoms): 143 to 432 s each on 16 vCPUs (AMD EPYC, Intel Xeon)."]}